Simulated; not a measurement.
{"formula": "CrGe2F6", "space_group": "C2/c", "property": "electric field gradients and quadrupole couplings", "method": {"name": "r²SCAN+U+rVV10 (U = 1 eV on Cr)", "program": "dft", "known_error": "In our tests on 74 crystals, none a known magnet or with a U, 83 quadrupole couplings lay typically 10% from the measured ones, but small ones can be far off, and in four salts with nearly degenerate d orbitals Fe's Mössbauer splittings were mostly 1.6 to 3 times too large."}, "notes": ["The gradients are for atoms at rest. Vzz is the tensor's principal value of largest size. A coupling is the size of eQVzz/h, for the isotope's tabulated quadrupole moment Q (Stone, IAEA, INDC(NDS)-0833, 2021). A site's number counts its element's sites in the structure's order.", "The gradients are those of the magnetic state, whose order, uneven filling of the orbitals or slight distortion can give a site a gradient or an asymmetry that the structure's symmetry forbids. Where it makes a site's atoms differ, the largest is given. An NQR line leaves out the hyperfine field of that order, which would split it.", "The remaining notes are on the crystal's structure and ground state.", "In our tests on five chlorides and bromides, the gap in r²SCAN with a U was up to 1.5 eV too narrow. We have tested no fluoride, whose gap may be several eV too narrow.", "r²SCAN+U+rVV10 can choose the wrong magnetic order, or give one to a crystal that really has none."], "caution": "Some of these results are doubtful; see the notes after them.", "structure": {"cell": {"a": 10.128, "b": 12.084, "c": 5.522, "beta": 119.03}, "sites": [["Cr", "4e", 0, 0.0907, 0.25], ["Ge", "8f", 0.175, 0.3829, 0.6702], ["F", "8f", 0.1126, 0.0788, 0.0401], ["F", "8f", 0.1415, 0.4806, 0.0147], ["F", "8f", 0.2066, 0.1424, 0.5223]], "relaxed_in": "r²SCAN+U+rVV10 (U = 1 eV on Cr)", "starting_structure": "a calculated one from the Alexandria database"}, "values": {"sites": {"Cr": {"Vzz_1e21_V_per_m2": 6.49, "asymmetry": 0.2, "Vzz_axis": "along c", "isotope": "53Cr", "quadrupole_coupling_size_MHz": 23.5, "highest_NQR_line_MHz": 11.8}, "Ge": {"Vzz_1e21_V_per_m2": -19.7, "asymmetry": 0.36, "isotope": "73Ge", "quadrupole_coupling_size_MHz": 93.5, "highest_NQR_line_MHz": 15.4}, "F1": {"Vzz_1e21_V_per_m2": 6.93, "asymmetry": 0.97}, "F2": {"Vzz_1e21_V_per_m2": 12.3, "asymmetry": 0.03}, "F3": {"Vzz_1e21_V_per_m2": -7.64, "asymmetry": 0.98}}}, "ground_state": {"method": "r²SCAN+U+rVV10", "program": "dft", "energy_above_hull_meV_per_atom": 202, "magnetic_order": "antiferromagnetic"}, "notes_on_the_results": {"notes": ["By Löwdin's projections, Cr's d orbitals hold 4.39 electrons, and dxy + dx²−y² − (dxz + dyz)/2 − dz² is +0.46, with z along the axis of Vzz. These counts move charge from anions to cations, so they compare only between sites with like neighbours, and to about 0.03 electron. A positive imbalance makes Vzz more positive, but uneven p orbitals, which aren't counted, often outweigh it.", "Where the asymmetry is near 1, Vzz's sign and axis say little.", "The remaining notes are on the crystal's structure and ground state.", "Another structure of this formula, one from Alexandria in space group P-1, lies 71 meV per atom below the crystal.", "The electrons with a U may settle in several states, and this is the lowest that a search found in this cell."]}, "run_times": {"this_property": ["r²SCAN+U+rVV10 single point with electric field gradients (36 atoms, 84 k-points, spin-polarised): 81 s on 16 vCPUs (AMD EPYC).", "r²SCAN+U+rVV10 single point (36 atoms, 84 k-points, spin-polarised): 95 s on 16 vCPUs (AMD EPYC).", "Together these used 47 vCPU-minutes."]}}